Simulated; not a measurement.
{"formula": "Rb3ReH8", "space_group": "I-42m", "property": "refractive index and optical absorption", "method": {"name": "r²SCAN by independent particles, moved to HSE06's gap, without excitons, local fields, phonons or spin–orbit coupling", "program": "dft", "known_error": "In our tests on 54 crystals with direct gaps over 1.2 eV, it missed the refractive index measured below the gap by 3% on average, while Abbe numbers were about a quarter too high, and absorption near the edge was often only half the measured."}, "notes": ["If p, d or f levels of Re form a band edge, spin–orbit coupling mixes them, which can brighten a weak or forbidden transition, though not one that parity forbids, and can shrink the spread between polarisations.", "The onsets share the error of HSE06's gap. In our tests on 150 semiconductors to which it gave 1 to 4 eV, HSE06 missed the measured gap by 0.3 eV on average, and was up to about 1 eV too narrow in ionic ones.", "The remaining notes are on the crystal's structure and ground state.", "The gap in r²SCAN is typically 20 to 30% too narrow, by our tests."], "structure": {"cell": {"a": 6.55, "c": 8.279}, "sites": [["Rb", "2a", 0, 0, 0], ["Rb", "4d", 0, 0.5, 0.25], ["Re", "2b", 0, 0, 0.5], ["H", "8i", 0.1048, 0.1048, 0.3316], ["H", "8i", 0.1819, 0.1819, 0.5527]], "relaxed_in": "r²SCAN", "starting_structure": "a calculated one from the Alexandria database"}, "values": {"refractive_index_at_long_wavelengths": 1.79, "electronic_permittivity": 3.22, "refractive_index_at_589_nm": 1.84, "refractive_index_at_589_nm_by_polarisation": {"across c": 1.85, "along c": 1.81}, "birefringence_at_long_wavelengths": 0.034, "birefringence_at_589_nm": 0.046, "abbe_number": 25, "onset_of_direct_absorption_at_1_per_μm_eV": 3.5, "onset_above_band_gap_eV": 0.26, "onset_of_direct_absorption_at_10_per_μm_eV": 4.19, "direct_absorption_at_589_nm_per_μm": 0, "efficiency_of_an_ideal_solar_cell_0.5_μm_thick_by_direct_absorption_percent": 1.0}, "ground_state": {"method": "r²SCAN", "program": "dft", "energy_above_hull_meV_per_atom": 0, "magnetic_order": "none"}, "notes_on_the_results": {"notes": ["Every transition is moved up by 0.68 eV, which makes the least direct gap 3.24 eV, as in HSE06. That is also its band gap.", "The transition across r²SCAN's least direct gap, at Γ, is forbidden or nearly so: its Kane energy 2|p|²/m is under 0.01 eV. The first transition at that point whose mean Kane energy is 1 eV or more lies 2.87 eV higher.", "Some polarisation reaches 1 per μm at 3.47 eV, and at 3.59 eV all of them do, a spread of 0.12 eV. By axis, it is first reached at 3.47 eV across c and 3.59 eV along c.", "Up to 10 eV, the mean ε₂, smoothed by 0.1 eV, has peaks of 0.19 at 3.6 eV, 1.3 at 4.3 eV, 4.2 at 6.5 eV and 5.7 at 7.9 eV."]}, "run_times": {"this_property": ["HSE06 single point with band energies (12 atoms, 75 k-points, bands at 6 k-points): 17 s on 16 vCPUs (AMD EPYC).", "r²SCAN single point with independent-particle optics (12 atoms, 5×5×5 k-mesh, 68 bands, k·p interpolation between the k-points): 53 s on 4 vCPUs (Intel Xeon).", "r²SCAN single point with independent-particle optics (12 atoms, 5×5×5 k-mesh, 1 k-point for the optics, 25 empty bands): 18 s on 4 vCPUs (Intel Xeon).", "Together these used 9.3 vCPU-minutes."]}}